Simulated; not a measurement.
{"material": "amorphous Sc₀.₈Ta₀.₂O₁.₇ on InAs", "family": "amorphous insulators on silicon, germanium and other cubic channels", "design": {"channel": "InAs", "host": "Sc", "guest": "Ta", "share": 0.2, "nitrogen": 0}, "what": "one periodic stack of amorphous Sc₀.₈Ta₀.₂O₁.₇ and InAs(001), with two interfaces", "formula": "In48Sc48Ta12As40O114", "method": "A stack is periodic, with two abrupt interfaces on InAs(001), and has no native oxide, interlayer, hydrogen or fixed charge. Both of the channel's faces end in In. The insulator has just enough extra anions to take the electrons of the faces' cut bonds. The insulator was melted and quenched between the faces by the learned potential PET-MAD, with every mass set to 25 u, under restraints that keep the channel whole, its back bonds free of anions, the anions apart and the film unpolarised. Then r²SCAN relaxed it for up to about eight steps at one k-point, with the channel's inner planes held, and lined up the two sides by the potentials at their atoms. The insulator's edges are medians over 5 cells of the glass alone, which PET-MAD quenched and r²SCAN relaxed. They are from PBE0 with 1/ε∞ of exact exchange, in one snapshot of PET-MAD's zero-point and 300 K vibrations. The channel's edges are HSE06's at r²SCAN's lattice, with the valence edge raised as spin–orbit coupling raises r²SCAN's. The code is our DFT code, but for the channel's lattice and spin–orbit shift and the glass's ε∞, which are VASP's.", "check_against_measurements": {"summary": "This method failed its check, against internal photoemission from one group on 12 channels and photoemission from seven groups on silicon. Between channels, a change in the insulator's conduction edge over the channel's valence edge was 0.68 eV off (root mean square), where 0.5 was allowed and predicting no change gives 0.70. A change of insulator was 0.69 eV off for electrons, against 0.64, and 0.87 for holes, against 0.92. Without silica, both were about twice as far off as predicting no change. Against internal photoemission, the conduction edges of insulators other than silica lay 0.5 eV too low on silicon, on average, and 0.5 eV too high on germanium. Barriers for holes were 0.7 eV too high on average, and Al₂O₃'s and HfO₂'s on silicon 0.9 to 2.3 eV too high. Nine of the alloy channels weren't compared, SiGe among them. The channel's gap, which the barrier for electrons subtracts, is unchecked, as are the density, the permittivity and the bonds.", "properties": {}}, "caveats": ["The potential feels no long-range field, and it sets where the ions near the interface end up, and so the interface's dipole. Melting eight pairs again in r²SCAN moved their mean barriers by up to 0.7 eV, and the standard errors leave that out.", "A stack has a gap if r²SCAN gives it over 0.3 eV at its one k-point. The others are averaged in, and the mean is unsound if they are the majority.", "By our own rule, a cell is partly crystallised if its cations' strongest Bragg peak is over half a perfect crystal's. Glassy ones have 0.15 to 0.4 of it, and some lie between.", "The hybrid's gaps of these glasses can miss those of real films by about 2 eV either way. Silica's is 9.9 eV against a measured 8.9 (Afanas'ev and Stesmans, 2000)."], "this_stack": {"electron_barrier_ev": 3.305, "hole_barrier_ev": 2.27, "r2scan_gap_at_one_k_point_ev": 1.22}, "mean_of_all_stacks": {"electron_barrier_ev": 3.266, "hole_barrier_ev": 2.305, "percent_with_a_gap": 100.0}, "partly_crystallised": false, "strongest_bragg_peak_of_the_cations": 0.169, "mean_atom_of_the_channel_faces": {"bonds_to_insulator_anions": 2.25, "bonds_to_insulator_cations": 0.25, "bonds_along_the_face": 0.0, "share_with_under_four_bonds": 0.0}, "largest_force_left_ev_angstrom": 0.729, "quench_ps": 13.8, "structure_from_learned_potential": {"lattice_angstrom": [[12.219, 0.0, 0.0], [0.0, 12.219, 0.0], [0.0, 0.0, 33.589]], "sites_fractional": [["In", 0.979, 0.979, 0.4528], ["In", 0.283, 0.2508, 0.4611], ["In", 0.9948, 0.4999, 0.4426], ["In", 0.296, 0.7885, 0.4662], ["In", 0.5273, 0.0022, 0.4582], ["In", 0.7619, 0.2897, 0.4539], ["In", 0.4883, 0.4936, 0.4578], ["In", 0.7365, 0.7519, 0.4602], ["As", 0.1406, 0.3669, 0.4129], ["As", 0.3906, 0.1218, 0.4121], ["As", 0.1364, 0.8731, 0.4157], ["As", 0.3745, 0.6347, 0.4151], ["As", 0.6237, 0.3897, 0.4075], ["As", 0.8689, 0.1308, 0.4126], ["As", 0.6293, 0.8729, 0.4078], ["As", 0.8658, 0.6366, 0.4064], ["In", 0.0035, 0.25, 0.3656], ["In", 0.2547, 0.0031, 0.3659], ["In", 0.0043, 0.7528, 0.3644], ["In", 0.2524, 0.5024, 0.3656], ["In", 0.5029, 0.2526, 0.3643], ["In", 0.7517, 0.0026, 0.3637], ["In", 0.5006, 0.7496, 0.3641], ["In", 0.753, 0.5052, 0.3616], ["As", 0.125, 0.125, 0.3183], ["As", 0.375, 0.375, 0.3183], ["As", 0.125, 0.625, 0.3183], ["As", 0.375, 0.875, 0.3183], ["As", 0.625, 0.125, 0.3183], ["As", 0.875, 0.375, 0.3183], ["As", 0.625, 0.625, 0.3183], ["As", 0.875, 0.875, 0.3183], ["In", 0.0, 0.0, 0.2728], ["In", 0.25, 0.25, 0.2728], ["In", 0.0, 0.5, 0.2728], ["In", 0.25, 0.75, 0.2728], ["In", 0.5, 0.0, 0.2728], ["In", 0.75, 0.25, 0.2728], ["In", 0.5, 0.5, 0.2728], ["In", 0.75, 0.75, 0.2728], ["As", 0.125, 0.375, 0.2274], ["As", 0.375, 0.125, 0.2274], ["As", 0.125, 0.875, 0.2274], ["As", 0.375, 0.625, 0.2274], ["As", 0.625, 0.375, 0.2274], ["As", 0.875, 0.125, 0.2274], ["As", 0.625, 0.875, 0.2274], ["As", 0.875, 0.625, 0.2274], ["In", 0.0, 0.25, 0.1819], ["In", 0.25, 0.0, 0.1819], ["In", 0.0, 0.75, 0.1819], ["In", 0.25, 0.5, 0.1819], ["In", 0.5, 0.25, 0.1819], ["In", 0.75, 0.0, 0.1819], ["In", 0.5, 0.75, 0.1819], ["In", 0.75, 0.5, 0.1819], ["As", 0.125, 0.125, 0.1364], ["As", 0.375, 0.375, 0.1364], ["As", 0.125, 0.625, 0.1364], ["As", 0.375, 0.875, 0.1364], ["As", 0.625, 0.125, 0.1364], ["As", 0.875, 0.375, 0.1364], ["As", 0.625, 0.625, 0.1364], ["As", 0.875, 0.875, 0.1364], ["In", 0.9992, 0.9986, 0.089], ["In", 0.2506, 0.2506, 0.0898], ["In", 0.0025, 0.4991, 0.0914], ["In", 0.248, 0.7511, 0.0899], ["In", 0.4966, 0.0032, 0.0925], ["In", 0.7472, 0.2515, 0.0897], ["In", 0.5018, 0.4998, 0.0887], ["In", 0.7507, 0.7491, 0.0892], ["As", 0.1262, 0.3779, 0.044], ["As", 0.3902, 0.1386, 0.0444], ["As", 0.1209, 0.8678, 0.0404], ["As", 0.366, 0.6194, 0.0432], ["As", 0.6192, 0.3702, 0.0405], ["As", 0.8731, 0.1261, 0.0434], ["As", 0.6022, 0.8642, 0.0466], ["As", 0.8874, 0.6246, 0.0431], ["In", 0.9914, 0.2669, 0.9985], ["In", 0.2718, 0.9942, 0.0085], ["In", 0.0365, 0.7049, 0.9913], ["In", 0.2501, 0.493, 0.993], ["In", 0.4986, 0.257, 0.9839], ["In", 0.7064, 0.0187, 0.0106], ["In", 0.4647, 0.753, 0.9945], ["In", 0.7786, 0.4734, 0.004], ["O", 0.6062, 0.3027, 0.5838], ["O", 0.7271, 0.9407, 0.9548], ["O", 0.5179, 0.6869, 0.5767], ["O", 0.465, 0.956, 0.5646], ["Ta", 0.3123, 0.9383, 0.9175], ["O", 0.5653, 0.0819, 0.6199], ["O", 0.5895, 0.2766, 0.6715], ["O", 0.7988, 0.1908, 0.6433], ["Ta", 0.5855, 0.3269, 0.8737], ["Sc", 0.2196, 0.7639, 0.5642], ["Sc", 0.6621, 0.6199, 0.542], ["O", 0.9146, 0.2949, 0.8813], ["Ta", 0.9081, 0.9617, 0.8249], ["O", 0.084, 0.7305, 0.6886], ["Sc", 0.815, 0.4011, 0.9127], ["O", 0.0067, 0.2857, 0.642], ["O", 0.7762, 0.8742, 0.8231], ["Sc", 0.3719, 0.8789, 0.7798], ["O", 0.4768, 0.1541, 0.525], ["Sc", 0.2794, 0.2873, 0.5812], ["Sc", 0.4136, 0.5621, 0.5615], ["O", 0.471, 0.7534, 0.8008], ["Sc", 0.8077, 0.9781, 0.5276], ["Ta", 0.2081, 0.0568, 0.8414], ["O", 0.6517, 0.0025, 0.501], ["Sc", 0.4969, 0.6927, 0.6465], ["Sc", 0.9895, 0.1674, 0.9062], ["O", 0.8992, 0.6766, 0.8201], ["O", 0.8392, 0.5488, 0.8799], ["O", 0.2698, 0.3739, 0.7811], ["O", 0.4473, 0.3876, 0.8539], ["Sc", 0.5503, 0.6505, 0.7594], ["Sc", 0.8452, 0.5646, 0.6124], ["O", 0.8875, 0.3915, 0.474], ["O", 0.7652, 0.1223, 0.556], ["Sc", 0.5978, 0.068, 0.5544], ["Sc", 0.8695, 0.3589, 0.6703], ["Sc", 0.2945, 0.5357, 0.6407], ["O", 0.1951, 0.509, 0.6885], ["Sc", 0.0145, 0.5722, 0.7045], ["O", 0.07, 0.0769, 0.6634], ["O", 0.0757, 0.3709, 0.7315], ["Sc", 0.907, 0.6979, 0.8865], ["O", 0.9351, 0.8688, 0.7752], ["Sc", 0.8029, 0.5132, 0.8215], ["Sc", 0.8872, 0.4918, 0.5234], ["O", 0.9963, 0.9179, 0.7048], ["O", 0.1387, 0.5998, 0.9603], ["Sc", 0.953, 0.1257, 0.6267], ["O", 0.2882, 0.0686, 0.9511], ["O", 0.9532, 0.8655, 0.8714], ["O", 0.0918, 0.2265, 0.9501], ["O", 0.5622, 0.6972, 0.7023], ["O", 0.6085, 0.7469, 0.5032], ["O", 0.5489, 0.4867, 0.9115], ["O", 0.898, 0.6834, 0.7344], ["O", 0.1036, 0.8462, 0.6133], ["Sc", 0.7567, 0.2882, 0.558], ["O", 0.27, 0.771, 0.8945], ["Sc", 0.3353, 0.8473, 0.6929], ["Sc", 0.624, 0.8589, 0.9145], ["Ta", 0.0036, 0.8343, 0.6557], ["O", 0.637, 0.013, 0.8881], ["Sc", 0.512, 0.3186, 0.528], ["Sc", 0.946, 0.7354, 0.5151], ["O", 0.8783, 0.3647, 0.9691], ["O", 0.5641, 0.7263, 0.9467], ["O", 0.9784, 0.0394, 0.5112], ["Sc", 0.0607, 0.9393, 0.5599], ["O", 0.0142, 0.2649, 0.7962], ["O", 0.6599, 0.0396, 0.6975], ["Sc", 0.1001, 0.8154, 0.7445], ["O", 0.8723, 0.0801, 0.7868], ["O", 0.7476, 0.6914, 0.59], ["Ta", 0.8243, 0.748, 0.7752], ["Sc", 0.8815, 0.2229, 0.8273], ["O", 0.2318, 0.2206, 0.7037], ["O", 0.0716, 0.9859, 0.8251], ["O", 0.89, 0.2412, 0.7204], ["Sc", 0.171, 0.2595, 0.7682], ["O", 0.9015, 0.8581, 0.5592], ["O", 0.5063, 0.964, 0.8111], ["O", 0.6903, 0.4238, 0.8532], ["O", 0.9601, 0.7738, 0.9436], ["O", 0.812, 0.3464, 0.7953], ["O", 0.7016, 0.2745, 0.9114], ["O", 0.7071, 0.6252, 0.7881], ["O", 0.2808, 0.76, 0.7454], ["Sc", 0.6138, 0.8451, 0.8161], ["Sc", 0.2186, 0.6134, 0.9014], ["O", 0.4551, 0.8989, 0.7279], ["Sc", 0.3435, 0.4706, 0.8162], ["Ta", 0.068, 0.6087, 0.8103], ["O", 0.8874, 0.0817, 0.8617], ["O", 0.3909, 0.3914, 0.5631], ["Sc", 0.5933, 0.3994, 0.6301], ["O", 0.3472, 0.6674, 0.6755], ["Sc", 0.1253, 0.8298, 0.8585], ["Ta", 0.3972, 0.434, 0.9132], ["O", 0.6865, 0.8382, 0.652], ["O", 0.348, 0.3541, 0.9678], ["O", 0.1911, 0.5421, 0.8308], ["Sc", 0.3335, 0.0517, 0.5358], ["O", 0.0451, 0.0999, 0.58], ["O", 0.2727, 0.618, 0.5909], ["Sc", 0.4875, 0.812, 0.5344], ["O", 0.2169, 0.3839, 0.6253], ["O", 0.7417, 0.5281, 0.9484], ["Ta", 0.1861, 0.0718, 0.6983], ["O", 0.2995, 0.0049, 0.6654], ["O", 0.1385, 0.1636, 0.8764], ["O", 0.4809, 0.2851, 0.9198], ["O", 0.8006, 0.6417, 0.5077], ["O", 0.6995, 0.9216, 0.5728], ["Sc", 0.9385, 0.0727, 0.7329], ["O", 0.26, 0.3734, 0.8957], ["O", 0.4116, 0.3513, 0.4786], ["O", 0.5779, 0.2001, 0.844], ["O", 0.8986, 0.7302, 0.6396], ["O", 0.6815, 0.8164, 0.7567], ["Sc", 0.6062, 0.8707, 0.7046], ["O", 0.4493, 0.8515, 0.6467], ["O", 0.8941, 0.947, 0.6322], ["O", 0.965, 0.4914, 0.797], ["O", 0.3692, 0.5826, 0.87], ["O", 0.9725, 0.4912, 0.6511], ["O", 0.2735, 0.9101, 0.8282], ["O", 0.2152, 0.9405, 0.7305], ["Sc", 0.145, 0.3474, 0.6781], ["Sc", 0.4226, 0.7357, 0.8635], ["Ta", 0.7808, 0.8374, 0.6089], ["O", 0.3304, 0.1304, 0.5897], ["O", 0.4137, 0.5569, 0.7656], ["O", 0.1069, 0.7632, 0.8033], ["O", 0.4678, 0.5203, 0.6281], ["Sc", 0.4132, 0.0051, 0.6199], ["O", 0.8692, 0.8574, 0.4793], ["Sc", 0.6523, 0.6161, 0.9134], ["O", 0.1384, 0.3217, 0.5552], ["Ta", 0.6558, 0.1451, 0.6586], ["O", 0.0953, 0.7894, 0.5287], ["O", 0.7681, 0.7754, 0.9063], ["Sc", 0.2371, 0.2258, 0.9222], ["O", 0.8848, 0.075, 0.9383], ["O", 0.3377, 0.5557, 0.9426], ["O", 0.3484, 0.8699, 0.9696], ["O", 0.4509, 0.8965, 0.8947], ["O", 0.6747, 0.2967, 0.5069], ["O", 0.3428, 0.7203, 0.5238], ["Sc", 0.72, 0.1111, 0.9263], ["O", 0.0865, 0.1096, 0.7432], ["O", 0.6231, 0.1347, 0.9747], ["O", 0.4015, 0.9143, 0.4886], ["O", 0.7553, 0.4832, 0.5609], ["O", 0.8809, 0.4626, 0.7193], ["Ta", 0.9316, 0.3579, 0.7577], ["O", 0.0061, 0.589, 0.4949], ["O", 0.1676, 0.9525, 0.8976], ["O", 0.3407, 0.0738, 0.8783], ["O", 0.9263, 0.3128, 0.5571], ["Sc", 0.28, 0.6028, 0.7315], ["Sc", 0.8739, 0.9025, 0.9283], ["Sc", 0.5029, 0.0582, 0.858], ["O", 0.7496, 0.4434, 0.6412], ["O", 0.9676, 0.5365, 0.5742], ["Sc", 0.0492, 0.197, 0.5338], ["O", 0.253, 0.1375, 0.7992], ["O", 0.5872, 0.7468, 0.8666], ["O", 0.233, 0.93, 0.5567], ["O", 0.1144, 0.6079, 0.7546], ["Sc", 0.0397, 0.3983, 0.5945], ["O", 0.2171, 0.1588, 0.5085], ["O", 0.5334, 0.5164, 0.5186], ["O", 0.071, 0.6677, 0.8717]]}, "structure_after_r2scan": {"lattice_angstrom": [[12.219, 0.0, 0.0], [0.0, 12.219, 0.0], [0.0, 0.0, 33.589]], "sites_fractional": [["In", 0.9739, 0.981, 0.4535], ["In", 0.277, 0.2477, 0.4621], ["In", 0.9926, 0.4976, 0.4418], ["In", 0.284, 0.791, 0.4677], ["In", 0.5174, 0.0171, 0.4646], ["In", 0.7604, 0.2895, 0.454], ["In", 0.4813, 0.4917, 0.4584], ["In", 0.7264, 0.7587, 0.4604], ["As", 0.1394, 0.3664, 0.4128], ["As", 0.3864, 0.1227, 0.4121], ["As", 0.1317, 0.8746, 0.4159], ["As", 0.3697, 0.6365, 0.4159], ["As", 0.6213, 0.3913, 0.4081], ["As", 0.8665, 0.1314, 0.4123], ["As", 0.6178, 0.8827, 0.41], ["As", 0.8611, 0.6365, 0.407], ["In", 0.0026, 0.2496, 0.3657], ["In", 0.2531, 0.0018, 0.3663], ["In", 0.002, 0.7511, 0.3652], ["In", 0.2536, 0.5038, 0.3661], ["In", 0.5022, 0.2522, 0.365], ["In", 0.7478, 0.9995, 0.3646], ["In", 0.5003, 0.75, 0.3655], ["In", 0.7517, 0.5044, 0.3618], ["As", 0.125, 0.125, 0.3183], ["As", 0.375, 0.375, 0.3183], ["As", 0.125, 0.625, 0.3183], ["As", 0.375, 0.875, 0.3183], ["As", 0.625, 0.125, 0.3183], ["As", 0.875, 0.375, 0.3183], ["As", 0.625, 0.625, 0.3183], ["As", 0.875, 0.875, 0.3183], ["In", 0.0, 0.0, 0.2728], ["In", 0.25, 0.25, 0.2728], ["In", 0.0, 0.5, 0.2728], ["In", 0.25, 0.75, 0.2728], ["In", 0.5, 0.0, 0.2728], ["In", 0.75, 0.25, 0.2728], ["In", 0.5, 0.5, 0.2728], ["In", 0.75, 0.75, 0.2728], ["As", 0.125, 0.375, 0.2274], ["As", 0.375, 0.125, 0.2274], ["As", 0.125, 0.875, 0.2274], ["As", 0.375, 0.625, 0.2274], ["As", 0.625, 0.375, 0.2274], ["As", 0.875, 0.125, 0.2274], ["As", 0.625, 0.875, 0.2274], ["As", 0.875, 0.625, 0.2274], ["In", 0.0, 0.25, 0.1819], ["In", 0.25, 0.0, 0.1819], ["In", 0.0, 0.75, 0.1819], ["In", 0.25, 0.5, 0.1819], ["In", 0.5, 0.25, 0.1819], ["In", 0.75, 0.0, 0.1819], ["In", 0.5, 0.75, 0.1819], ["In", 0.75, 0.5, 0.1819], ["As", 0.125, 0.125, 0.1364], ["As", 0.375, 0.375, 0.1364], ["As", 0.125, 0.625, 0.1364], ["As", 0.375, 0.875, 0.1364], ["As", 0.625, 0.125, 0.1364], ["As", 0.875, 0.375, 0.1364], ["As", 0.625, 0.625, 0.1364], ["As", 0.875, 0.875, 0.1364], ["In", 0.9983, 0.9994, 0.0892], ["In", 0.2502, 0.2506, 0.0892], ["In", 0.0023, 0.4975, 0.0897], ["In", 0.2458, 0.7528, 0.0905], ["In", 0.5003, 0.9997, 0.0921], ["In", 0.7512, 0.2484, 0.0889], ["In", 0.5049, 0.4963, 0.0886], ["In", 0.7508, 0.7475, 0.0893], ["As", 0.1219, 0.3708, 0.0418], ["As", 0.3903, 0.1342, 0.0456], ["As", 0.1148, 0.8656, 0.0413], ["As", 0.3684, 0.6223, 0.0461], ["As", 0.6265, 0.3696, 0.0408], ["As", 0.8727, 0.12, 0.0415], ["As", 0.6035, 0.8584, 0.0462], ["As", 0.882, 0.6235, 0.0423], ["In", 0.9874, 0.258, 0.9944], ["In", 0.268, 0.9899, 0.0115], ["In", 0.0237, 0.7101, 0.9905], ["In", 0.2467, 0.5032, 0.998], ["In", 0.5084, 0.246, 0.9891], ["In", 0.7131, 0.0032, 0.0071], ["In", 0.4611, 0.7532, 0.9951], ["In", 0.7779, 0.4746, 0.9994], ["O", 0.6012, 0.2921, 0.5824], ["O", 0.7131, 0.9233, 0.9513], ["O", 0.5109, 0.6826, 0.5751], ["O", 0.4578, 0.9478, 0.5661], ["Ta", 0.2963, 0.9291, 0.9196], ["O", 0.5564, 0.0755, 0.6198], ["O", 0.577, 0.2685, 0.6707], ["O", 0.7915, 0.1852, 0.6446], ["Ta", 0.575, 0.33, 0.8799], ["Sc", 0.2129, 0.7517, 0.5624], ["Sc", 0.6532, 0.6144, 0.5406], ["O", 0.8953, 0.2705, 0.8785], ["Ta", 0.8999, 0.9445, 0.8168], ["O", 0.0722, 0.7169, 0.6837], ["Sc", 0.8161, 0.3917, 0.9097], ["O", 0.0063, 0.2968, 0.6467], ["O", 0.7618, 0.8648, 0.8181], ["Sc", 0.355, 0.9113, 0.7777], ["O", 0.4787, 0.137, 0.5193], ["Sc", 0.2719, 0.2824, 0.5807], ["Sc", 0.4081, 0.5508, 0.5625], ["O", 0.4489, 0.7682, 0.7967], ["Sc", 0.8023, 0.97, 0.5297], ["Ta", 0.196, 0.0366, 0.8409], ["O", 0.6443, 0.9794, 0.5044], ["Sc", 0.4924, 0.6948, 0.6442], ["Sc", 0.9732, 0.1435, 0.9007], ["O", 0.8819, 0.6631, 0.8157], ["O", 0.8606, 0.5226, 0.8747], ["O", 0.2742, 0.3328, 0.7946], ["O", 0.4286, 0.3873, 0.8648], ["Sc", 0.528, 0.6546, 0.7595], ["Sc", 0.8331, 0.5504, 0.6086], ["O", 0.8887, 0.3862, 0.476], ["O", 0.7562, 0.1148, 0.5556], ["Sc", 0.5938, 0.0561, 0.5569], ["Sc", 0.8616, 0.3607, 0.6722], ["Sc", 0.2934, 0.5334, 0.6419], ["O", 0.2266, 0.481, 0.6938], ["Sc", 0.9561, 0.5997, 0.6973], ["O", 0.0337, 0.0958, 0.6695], ["O", 0.0877, 0.349, 0.7364], ["Sc", 0.8959, 0.6792, 0.8828], ["O", 0.9232, 0.8462, 0.7702], ["Sc", 0.7948, 0.4997, 0.8196], ["Sc", 0.88, 0.5022, 0.5197], ["O", 0.0335, 0.9146, 0.6991], ["O", 0.1338, 0.6049, 0.9646], ["Sc", 0.9491, 0.1532, 0.6226], ["O", 0.2667, 0.0574, 0.954], ["O", 0.9401, 0.8456, 0.8659], ["O", 0.0719, 0.1972, 0.946], ["O", 0.5382, 0.6945, 0.7022], ["O", 0.596, 0.7339, 0.501], ["O", 0.5354, 0.4741, 0.9193], ["O", 0.8394, 0.6876, 0.7252], ["O", 0.0961, 0.8285, 0.6079], ["Sc", 0.7526, 0.2821, 0.5588], ["O", 0.2524, 0.7749, 0.9027], ["Sc", 0.3241, 0.8344, 0.6918], ["Sc", 0.6057, 0.8493, 0.9112], ["Ta", 0.0022, 0.8257, 0.6515], ["O", 0.6247, 0.0048, 0.8849], ["Sc", 0.5096, 0.3083, 0.5266], ["Sc", 0.9423, 0.7406, 0.5127], ["O", 0.8796, 0.3651, 0.9671], ["O", 0.5534, 0.7192, 0.9462], ["O", 0.9766, 0.037, 0.5124], ["Sc", 0.0607, 0.934, 0.5587], ["O", 0.0079, 0.2472, 0.7971], ["O", 0.6483, 0.0325, 0.697], ["Sc", 0.0986, 0.8001, 0.7423], ["O", 0.8638, 0.0646, 0.7808], ["O", 0.7404, 0.6798, 0.5884], ["Ta", 0.7929, 0.7382, 0.7737], ["Sc", 0.8678, 0.204, 0.8226], ["O", 0.2269, 0.1919, 0.7028], ["O", 0.064, 0.9671, 0.8218], ["O", 0.8858, 0.2446, 0.7209], ["Sc", 0.1723, 0.233, 0.7717], ["O", 0.9002, 0.8512, 0.5587], ["O", 0.4862, 0.9774, 0.8119], ["O", 0.6759, 0.4322, 0.8581], ["O", 0.9503, 0.7654, 0.9395], ["O", 0.8094, 0.3389, 0.7946], ["O", 0.692, 0.2733, 0.9147], ["O", 0.6886, 0.6148, 0.7873], ["O", 0.2598, 0.7404, 0.7389], ["Sc", 0.591, 0.8537, 0.8145], ["Sc", 0.2118, 0.6183, 0.9066], ["O", 0.4399, 0.9001, 0.7277], ["Sc", 0.3394, 0.4604, 0.8183], ["Ta", 0.0574, 0.6057, 0.8064], ["O", 0.8799, 0.0607, 0.8561], ["O", 0.389, 0.3787, 0.5625], ["Sc", 0.5818, 0.3893, 0.6293], ["O", 0.3372, 0.6771, 0.665], ["Sc", 0.1101, 0.8185, 0.8588], ["Ta", 0.3867, 0.4107, 0.9259], ["O", 0.6708, 0.8151, 0.6511], ["O", 0.3779, 0.3716, 0.9823], ["O", 0.1906, 0.5358, 0.8039], ["Sc", 0.3282, 0.0426, 0.5355], ["O", 0.0542, 0.0886, 0.5827], ["O", 0.2645, 0.6033, 0.5874], ["Sc", 0.4802, 0.8069, 0.5332], ["O", 0.208, 0.3781, 0.6251], ["O", 0.7435, 0.5284, 0.943], ["Ta", 0.1634, 0.049, 0.698], ["O", 0.2652, 0.9785, 0.6603], ["O", 0.1224, 0.155, 0.8682], ["O", 0.4752, 0.2653, 0.9266], ["O", 0.7946, 0.6461, 0.5071], ["O", 0.6972, 0.9138, 0.5754], ["Sc", 0.9325, 0.0854, 0.7255], ["O", 0.2505, 0.3477, 0.9107], ["O", 0.4086, 0.3458, 0.478], ["O", 0.5637, 0.2059, 0.8488], ["O", 0.8931, 0.7146, 0.6399], ["O", 0.6507, 0.8088, 0.7573], ["Sc", 0.5835, 0.8669, 0.7017], ["O", 0.4541, 0.8579, 0.6505], ["O", 0.8816, 0.9253, 0.6356], ["O", 0.9623, 0.4789, 0.798], ["O", 0.3267, 0.6026, 0.8618], ["O", 0.9485, 0.4953, 0.6491], ["O", 0.2707, 0.887, 0.8341], ["O", 0.2208, 0.9354, 0.7349], ["Sc", 0.1546, 0.3333, 0.6815], ["Sc", 0.3894, 0.7513, 0.8558], ["Ta", 0.7727, 0.8226, 0.6112], ["O", 0.329, 0.1271, 0.5886], ["O", 0.4016, 0.5479, 0.7687], ["O", 0.1027, 0.7581, 0.8027], ["O", 0.4613, 0.5147, 0.6258], ["Sc", 0.4001, 0.998, 0.6202], ["O", 0.863, 0.8613, 0.4786], ["Sc", 0.6325, 0.6062, 0.9129], ["O", 0.13, 0.3192, 0.5543], ["Ta", 0.6471, 0.1387, 0.6585], ["O", 0.0953, 0.7896, 0.5235], ["O", 0.7519, 0.7539, 0.9008], ["Sc", 0.2168, 0.1908, 0.9172], ["O", 0.866, 0.0577, 0.934], ["O", 0.3273, 0.5487, 0.9426], ["O", 0.3424, 0.8677, 0.9726], ["O", 0.4357, 0.9019, 0.8971], ["O", 0.6726, 0.2881, 0.5064], ["O", 0.3367, 0.7168, 0.5222], ["Sc", 0.7074, 0.1031, 0.9237], ["O", 0.0777, 0.0945, 0.7456], ["O", 0.6254, 0.1222, 0.9756], ["O", 0.3917, 0.9156, 0.4894], ["O", 0.7506, 0.4733, 0.5572], ["O", 0.8849, 0.4584, 0.7209], ["Ta", 0.9423, 0.355, 0.7598], ["O", 0.0019, 0.5928, 0.4925], ["O", 0.1504, 0.9512, 0.8962], ["O", 0.3199, 0.0717, 0.8811], ["O", 0.9251, 0.2724, 0.5718], ["Sc", 0.2526, 0.5811, 0.7408], ["Sc", 0.8555, 0.8861, 0.9212], ["Sc", 0.4861, 0.0635, 0.8606], ["O", 0.7367, 0.4333, 0.6395], ["O", 0.9604, 0.5202, 0.5712], ["Sc", 0.0467, 0.1864, 0.5367], ["O", 0.2616, 0.0918, 0.7962], ["O", 0.558, 0.7524, 0.8631], ["O", 0.2318, 0.9206, 0.5572], ["O", 0.064, 0.6209, 0.7483], ["Sc", 0.04, 0.3943, 0.5968], ["O", 0.2151, 0.1538, 0.5096], ["O", 0.5283, 0.5061, 0.5188], ["O", 0.071, 0.648, 0.8675]]}, "definitions": "The barrier for holes is the channel's valence edge less the insulator's, and that for electrons is the insulator's conduction edge less the channel's. By our own rule, the glass's valence edge passes over one filled level for every 20 anions, which in oxides usually puts it 0.2 to 0.7 eV under the highest, and with nitrogen can put it further. Its conduction edge passes over up to as many empty levels that are spread over fewer than ten atoms.", "run_times": ["r²SCAN and HSE06 on the channel's crystal in our DFT code (8 atoms): 52 s on 16 vCPUs (AMD EPYC).", "melt, quench and vibrations of the glass with PET-MAD, 5 runs (108 atoms): 968 to 1,028 s each on 4 vCPUs (Intel Xeon).", "r²SCAN relaxation of the glass in our DFT code, 5 runs (108 atoms): 245 to 744 s each on 16 vCPUs (AMD EPYC).", "levels of the glass in our DFT code, once with HSE06 and twice with dielectric-dependent PBE0, 5 runs (108 atoms): 273 to 630 s each on 16 vCPUs (AMD EPYC, Intel Xeon).", "melt and quench of the insulator on the channel with PET-MAD, 10 runs (262 atoms): 671 to 1,793 s each on 16 vCPUs (AMD EPYC, Intel Xeon).", "r²SCAN relaxation of the stack in our DFT code, 10 runs (262 atoms): 370 to 686 s each on 16 vCPUs (AMD EPYC, Intel Xeon).", "melt, quench and vibrations of the glass with PET-MAD, with no result as it passed its time limit: 14,404 s on 4 vCPUs (Intel Xeon)."]}